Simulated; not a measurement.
{"formula": "KLiIn2I8", "space_group": "P-3", "property": "orbital make-up of the electronic states", "method": {"name": "r²SCAN+rVV10, with Löwdin's projections of the states", "program": "our DFT code", "known_error": "In our tests on 61 crystals, our DFT code and VASP agreed within 0.05 eV on a centre and 1 point on a share nine times in ten, but another choice of orbitals often changes a share by 10 to 60% of itself, and typically moves a centre by 0.1 eV, or by 0.3 for an early metal's d and 0.7 for a metal's p."}, "notes": ["Our DFT code projects the states on free atoms' orbitals, made orthogonal by Löwdin's method, and our own script averages over energy, so counts and shares are approximate.", "A shell's centre is the mean energy of the middle 80% of its filled states, over all its element's atoms, and its marks are the means around their 10% and 90% points. Its count includes its share of the bonds, so a formally empty shell has one too.", "Energies are from the valence-band top, and states are counted down to −17 eV. A shell may have gaps between its marks, so its centre is a mean and needn't be a level. Weight in a distant band can pull a mark far out, and the centre too.", "The shares of the highest filled and the lowest empty state are means over any states that are degenerate with them. Those within 0.3 eV can differ, since a flatter band nearby can outweigh that state.", "The rest of the states lies in shells that aren't named, such as most elements' outer s, or in no orbital, as between the atoms. Most metals' empty p shells aren't projected on, so their neighbours' counts and shares take in part of that weight.", "These states are calculated without spin–orbit coupling, which would split I 5p and In 5p.", "The remaining notes are on the crystal's structure and ground state.", "The gap of a halide in r²SCAN+rVV10 is typically 25 to 35% too narrow, by our tests.", "With spin–orbit coupling a gap in r²SCAN+rVV10 is usually too narrow, so it needn't be nearer the real one than the gap without."], "structure": {"cell": {"a": 7.369, "c": 10.396}, "sites": [["K", "1a", 0, 0, 0], ["Li", "1b", 0, 0, 0.5], ["In", "2d", "1/3", "2/3", 0.2564], ["I", "2d", "1/3", "2/3", 0.9942], ["I", "6g", 0.0227, 0.332, 0.6697]], "relaxed_in": "r²SCAN+rVV10", "starting_structure": "a calculated one from the Alexandria database"}, "values": {"filled_shells": {"K 3p": {"electrons_per_atom": 6.0, "centre_eV": -13.46, "lower_mark_eV": -13.5, "upper_mark_eV": -13.4}, "In 5s": {"electrons_per_atom": 1.0, "centre_eV": -5.69, "lower_mark_eV": -12.0, "upper_mark_eV": -4.4}, "In 5p": {"electrons_per_atom": 1.6, "centre_eV": null, "lower_mark_eV": null, "upper_mark_eV": -1.3}, "I 5p": {"electrons_per_atom": 5.3, "centre_eV": -1.29, "lower_mark_eV": -3.1, "upper_mark_eV": -0.3}}, "shares_within_0.3_eV_of_the_valence_band_top_percent": {"I 5p": 99, "the rest": 1}, "shares_within_0.3_eV_of_the_conduction_band_bottom_percent": {"I 5p": 48, "In 5s": 42, "In 5p": 1, "the rest": 9}, "shares_of_the_highest_filled_state_percent": {"I 5p": 99, "the rest": 1}, "shares_of_the_lowest_empty_state_percent": {"I 5p": 39, "In 5s": 38, "the rest": 23}}, "ground_state": {"method": "r²SCAN+rVV10", "program": "our DFT code", "energy_above_hull_meV_per_atom": 23, "magnetic_order": "none"}, "notes_on_the_results": {"notes": ["Part of In 5p lies far down, among the s bands, which pull its lower mark down to −11.6 eV, and can pull its centre too, which comes out at −4.67 eV, so neither is given as a value.", "The highest energy at which K 3p holds most of the states is −13.43 eV, and the next band begins 1.15 eV above that."]}, "run_times": {"this_property": ["Our DFT code, r²SCAN+rVV10 single point with density of states (12 atoms, 48 k-points, 486-point k-mesh for the density of states): 32 s on 16 vCPUs (Intel Xeon)."]}}